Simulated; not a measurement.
{"film": "amorphous Ga–Zn oxide (Ga:Zn = 1:1)", "defect": "one added H", "method": "Plane-wave PAW DFT in VASP 6.6.1, with the potentials In_d, Ga_d_GW, Zn, O and H, at 450 eV, in a periodic amorphous cell of about 72 metal atoms, made self-consistent at the one k-point (¼, ¼, ¼). Each run begins with a rough one in PBEsol, which in a charged cell gives a BRMIX warning, as it starts from neutral atoms. Every run is a single point at a structure that r²SCAN relaxed in our DFT code, in a cell that a learned potential had quenched. A defect's structure is a minimum from a search about one site. It needn't be the lowest there, nor its charge the stable one. The cell has one defect for about 100 O, and a uniform background cancels any charge. Its O are matched to the perfect film's by the least movement, which also names any vacant site, and a distance from the defect is from the nearest of that site and its H. The O K edge is the absorption of X-rays by one O's 1s electron, in the dipole approximation, as the mean of three polarisations. The cell is made self-consistent, without spin, with a whole 1s electron or half of one taken from that O and from the cell, in the meta-GGA r²SCAN or LAK. With that density held, the empty levels are found at four special k-points. A line's energy is its level, plus the cost in total energy of the whole hole in the same functional, plus one constant for each method, which puts crystalline ZnO's highest peak at 537.6 eV, the median of seven published spectra, which span 1.1 eV. Lines are Gaussians, 1 eV wide at half height, and there are no vibrations or excitations of a second electron. Everything is for 528 to 548 eV. The edge is where the cross-section first reaches 0.25 Mb, the mean energy is weighted by it, and a peak is a maximum that stands out by 3% of the highest. An initial-state shift is the depth of r²SCAN's 1s level with no hole, less the mean in the perfect cell. For that, the levels of the half of the atoms that lie furthest from the defect are aligned with the perfect cell's. The O is the hydroxyl's, or at a vacancy the one within 4 Å whose level the vacancy changes most, up or down. It's compared with the O at the same site of the perfect film. A film's spectrum would be the mean over all its O. The initial-state shifts aren't corrected for the charged defect's periodic images or background. In, Ga and Zn count as bonded to O within 2.65, 2.35 and 2.5 Å, and to H within 2.45, 2.2 and 2.25, and H to O within 1.3.", "film's_making": "The film is modelled by 8 cubic, periodic and stoichiometric cells of 162 atoms, with no surface and no hydrogen of their own. A learned potential cooled each from a melt, at 10 K/ps from 1,900 to 700 K, at no pressure. r²SCAN relaxed the cells to zero pressure, though a cube keeps a shear stress of about 1 GPa, and aged them: it put a vacancy (neutral, and +2) or a proton at each O, or a hydride beside each metal atom, relaxed, undid that and relaxed again, and kept any form that was over 0.04 eV lower with no O–O or metal–metal bond. A wider search can still find lower ones. A sputtered or ALD film isn't made so, and its structure may differ.", "known_errors": "At three sites in r²SCAN with a whole hole, a 3×3×3 mesh in place of the four k-points changed the cross-section by 1% on average, and moved the edge and peaks by at most 0.1 eV, though a faint peak can come or go. No larger cell was tried, and no second code has repeated a spectrum.", "lab_check": "Six measured peaks of crystalline β-Ga₂O₃, In₂O₃ and Mg(OH)₂ were compared with our nearest ones. On the scale that we had fixed beforehand, from the highest peaks of ZnO and MgO, r²SCAN's with a whole hole were 1.0 eV off on average, or 30% of the peaks' spacing, which misses our bar of 15%. That matched different peaks of MgO, so after seeing the spectra we set the scale here on ZnO alone. On it the miss is 0.5 eV (15%) with a whole hole in either functional, which is no fresh test. Half a hole does as well on the oxides, but gives no separate first peak in the hydroxide. The heights weren't checked, and we found no measured spectrum of a film like these or of a defect.", "series": "O K edges: added H atoms in amorphous Ga–Zn oxide (Ga:Zn = 1:1)", "cell": {"name": "cell 5, site 148", "atoms_with_no_defect": "Ga36 Zn36 O90", "side_Å": 12.7, "film's_density_g/cm³": 5.17}, "charge": "+1", "hydrogen_is": "a hydroxyl", "atoms_within_4_Å_of_the_defect_or_described_below,_by_their_numbers_in_this_cell,_xyz_in_Å": "H 162: 0.00 0.00 0.00; O 108: -0.07 0.31 0.94; O 133: 0.54 -0.57 -1.50; Zn 53: 1.75 0.90 0.99; Zn 36: -1.77 1.27 1.29; Ga 17: -0.74 0.16 -2.54; Zn 48: 0.28 -2.51 -0.95; O 148: 0.41 -2.54 1.05; Ga 4: -0.72 -1.59 2.16; Zn 67: 2.48 -0.40 -1.37; O 139: -2.35 -0.82 1.43; O 151: -2.43 -0.29 -1.73; O 110: 1.85 2.33 -0.37; O 78: 2.97 -0.77 0.48; Ga 1: -2.74 -1.54 -0.36; O 75: -2.60 2.20 -0.17; O 161: -1.67 -2.88 -0.95; O 152: 0.15 -0.71 3.54; O 121: -0.88 1.86 -3.18; O 113: -1.48 1.83 3.17", "about_this_form": ["The film doesn't go back once this defect is undone, so its changes include a lasting rearrangement."], "O": "atom 108", "is": "a hydroxyl's O", "neighbours_(and_how_many_O_each_metal_has)": "Zn at 1.91 Å (4 O), Zn at 1.99 Å (4 O), Ga at 2.35 Å (5 O); H at 0.993 Å", "from_the_defect_Å": 0.99, "in_the_perfect_film": "Zn at 1.86 Å (3 O), Ga at 1.87 Å (4 O), Zn at 1.92 Å (4 O)", "moved_from_there_Å": 0.77, "initial-state_shift_in_r²SCAN_eV": 0.56, "of_which_the_change_from_the_perfect_film_eV": 0.85, "absorption_in_the_perfect_film": {"cross-section_in_Mb_at_every_0.5_eV_from_528_eV": {"r²SCAN, whole hole": "0.00 0.00 0.00 0.00 0.00 0.00 0.02 0.08 0.26 0.55 0.78 0.94 0.98 0.86 0.71 0.63 0.62 0.63 0.60 0.65 0.73 0.73 0.71 0.70 0.61 0.53 0.52 0.55 0.54 0.54 0.52 0.50 0.45 0.40 0.44 0.49 0.48 0.41 0.36 0.36 0.37", "r²SCAN, half a hole": "0.00 0.00 0.00 0.00 0.00 0.01 0.05 0.14 0.31 0.49 0.64 0.78 0.88 0.91 0.86 0.80 0.75 0.68 0.69 0.78 0.84 0.82 0.83 0.83 0.71 0.61 0.63 0.66 0.68 0.68 0.69 0.62 0.51 0.51 0.57 0.60 0.55 0.47 0.43 0.44 0.43", "LAK, whole hole": "0.00 0.00 0.00 0.00 0.00 0.01 0.04 0.13 0.34 0.62 0.80 0.93 0.92 0.77 0.66 0.60 0.61 0.60 0.58 0.63 0.70 0.70 0.68 0.66 0.58 0.50 0.49 0.52 0.52 0.53 0.51 0.49 0.44 0.40 0.44 0.47 0.45 0.39 0.36 0.36 0.36"}, "peaks_in_eV_(and_Mb)": {"r²SCAN, whole hole": "533.8 (0.99), 538.2 (0.74), 541.5 (0.55), 545.6 (0.49)", "r²SCAN, half a hole": "534.4 (0.91), 538.1 (0.84), 542.9 (0.69), 545.4 (0.60)", "LAK, whole hole": "533.7 (0.95), 538.3 (0.71), 542.3 (0.53), 545.5 (0.47)"}, "edge_eV": {"r²SCAN, whole hole": 531.99, "r²SCAN, half a hole": 531.85, "LAK, whole hole": 531.83}, "mean_energy_eV": {"r²SCAN, whole hole": 538.99, "r²SCAN, half a hole": 539.31, "LAK, whole hole": 538.92}}, "absorption_with_the_defect": {"cross-section_in_Mb_at_every_0.5_eV_from_528_eV": {"r²SCAN, whole hole": "0.00 0.00 0.00 0.00 0.00 0.00 0.00 0.00 0.00 0.02 0.08 0.24 0.50 0.69 0.80 0.82 0.80 0.82 0.86 0.89 0.98 0.99 0.97 1.07 1.22 1.24 1.11 0.87 0.62 0.48 0.40 0.36 0.37 0.35 0.34 0.32 0.31 0.33 0.34 0.36 0.39", "r²SCAN, half a hole": "0.00 0.00 0.00 0.00 0.00 0.00 0.00 0.00 0.01 0.04 0.12 0.25 0.40 0.55 0.65 0.67 0.69 0.73 0.71 0.70 0.76 0.79 0.78 0.84 1.01 1.26 1.66 1.78 1.36 0.90 0.64 0.55 0.50 0.46 0.42 0.39 0.40 0.42 0.43 0.43 0.49", "LAK, whole hole": "0.00 0.00 0.00 0.00 0.00 0.00 0.00 0.00 0.01 0.03 0.10 0.27 0.51 0.69 0.81 0.82 0.78 0.80 0.83 0.85 0.95 1.01 0.99 1.04 1.14 1.15 1.06 0.86 0.63 0.48 0.40 0.36 0.36 0.35 0.33 0.32 0.30 0.32 0.34 0.35 0.38"}, "peaks_in_eV_(and_Mb)": {"r²SCAN, whole hole": "540.3 (1.25)", "r²SCAN, half a hole": "541.3 (1.81)", "LAK, whole hole": "535.3 (0.83), 540.3 (1.16)"}, "edge_eV": {"r²SCAN, whole hole": 533.51, "r²SCAN, half a hole": 533.49, "LAK, whole hole": 533.45}, "mean_energy_eV": {"r²SCAN, whole hole": 539.62, "r²SCAN, half a hole": 540.36, "LAK, whole hole": 539.59}}, "change_from_the_perfect_film_eV": {"edge": {"r²SCAN, whole hole": 1.53, "r²SCAN, half a hole": 1.64, "LAK, whole hole": 1.63}, "mean energy": {"r²SCAN, whole hole": 0.63, "r²SCAN, half a hole": 1.04, "LAK, whole hole": 0.67}}, "run_times": ["r²SCAN ground state, with core levels and field gradients, in VASP, 2 runs (162 to 163 atoms): 617 to 818 s each on 16 vCPUs (AMD EPYC, Intel Xeon).", "r²SCAN single point with a core hole, and its absorption at that density, in VASP, 2 runs (162 to 163 atoms): 1,155 to 1,709 s each on 16 vCPUs (AMD EPYC).", "r²SCAN single point with half a core hole, and its absorption at that density, in VASP, 2 runs (162 to 163 atoms): 1,752 s each on 16 vCPUs (AMD EPYC, Intel Xeon).", "LAK single point with a core hole, and its absorption at that density, in VASP, 2 runs (162 to 163 atoms): 1,747 to 1,967 s each on 16 vCPUs (Intel Xeon).", "LAK ground state, with core levels and field gradients, in VASP, 2 runs (162 to 163 atoms): 539 to 599 s each on 16 vCPUs (AMD EPYC, Intel Xeon)."]}